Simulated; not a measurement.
{"formula": "HgAl2S4", "space_group": "Fd-3m", "property": "phonon spectrum", "method": {"name": "harmonic phonons by finite displacements in r²SCAN", "program": "The DFT code for the forces and phonopy 4.13 for the interpolation, with our own scripts for the force constants and sums", "known_error": "In our tests of r²SCAN on insulators without moments, the highest optical frequency at Γ, without any longitudinal shift, was typically 1.3% from the measured one (91 crystals) and the entropy at 298 K 1.2% (62), with nine in ten within about 6 and 4%, but one soft polar mode was 30% too low."}, "notes": ["The force constants are from frozen waves at 3 distinct wavevectors, on a superlattice that is at least 14 Å across.", "The LO–TO splitting is from Born charges and ε∞ found by perturbation theory with r²SCAN.", "The optical frequencies at Γ are without the shift of the longitudinal modes.", "The sums over the modes are given whether or not the crystal survives to each temperature, and leave out anharmonicity and thermal expansion.", "An instability between the calculated wavevectors could be missed, as could a weak one to a uniform strain.", "The Debye temperature is that of a Debye spectrum with the same mean frequency, and can lie far from the usual one, which rests on the sound waves.", "The dispersion's lines are in the reciprocal axes of the conventional cell, and run from Γ up to the wave that doubles the primitive cell. A point with * is interpolated, which is least sure for the lowest branches, and can make a real mode imaginary. At ζ = 0 the longitudinal modes have their shift for that direction.", "The values leave out spin–orbit coupling.", "The remaining notes are on the crystal's structure and ground state.", "A real form can lie above another if it is made at high pressure or temperature. DFT can also misrank two forms, as r²SCAN puts rutile above anatase, and hcp Co above bcc.", "The gap in r²SCAN is typically 20 to 30% too narrow, by our tests."], "caution": "The crystal's structure or ground state is in some doubt; see the notes after the results.", "structure": {"origin_choice": 2, "cell": {"a": 10.318}, "sites": [["Hg", "8a", 0.125, 0.125, 0.125], ["Al", "16d", 0.5, 0.5, 0.5], ["S", "32e", 0.265, 0.265, 0.265]], "relaxed_in": "r²SCAN", "starting_structure": "a calculated one from the Materials Project"}, "values": {"has_imaginary_modes": false, "highest_frequency_cm-1": 454, "optical_frequencies_at_gamma_cm-1": [66, 66, 66, 71, 71, 71, 139, 139, 139, 186, 186, 186, 195, 195, 219, 219, 255, 255, 255, 275, 275, 275, 281, 281, 281, 313, 313, 329, 329, 329, 341, 341, 341, 372, 408, 409, 409, 409, 432], "highest_longitudinal_frequency_at_gamma_cm-1": 453, "frequencies_at_zone_boundary_cm-1": {"L": [43, 43, 52, 52, 58, 71, 98, 98, 131, 163, 163, 174, 174, 199, 203, 212, 225, 225, 241, 241, 262, 262, 267, 268, 268, 299, 301, 301, 301, 301, 317, 317, 322, 338, 338, 362, 372, 372, 393, 404, 414, 454], "X": [51, 51, 53, 53, 64, 64, 119, 119, 162, 162, 180, 180, 188, 188, 191, 191, 217, 217, 257, 257, 257, 257, 265, 265, 280, 280, 295, 295, 311, 311, 312, 312, 353, 353, 361, 361, 371, 371, 385, 385, 405, 405]}, "dispersion_cm-1": {"(ζ, 0, 0)": {"ζ = 0": [0, 0, 0, 66, 66, 66, 71, 71, 77, 139, 139, 139, 186, 186, 186, 195, 195, 219, 219, 255, 255, 255, 275, 275, 281, 281, 281, 284, 313, 313, 329, 329, 341, 341, 341, 372, 376, 408, 409, 409, 432, 453], "ζ = 1/2*": [41, 41, 57, 59, 59, 64, 97, 97, 111, 147, 151, 151, 176, 197, 201, 201, 206, 220, 239, 255, 255, 270, 270, 272, 280, 284, 289, 289, 302, 307, 327, 327, 328, 341, 341, 375, 379, 395, 395, 406, 420, 428], "ζ = 1": [51, 51, 53, 53, 64, 64, 119, 119, 162, 162, 180, 180, 188, 188, 191, 191, 217, 217, 257, 257, 257, 257, 265, 265, 280, 280, 295, 295, 311, 311, 312, 312, 353, 353, 361, 361, 371, 371, 385, 385, 405, 405]}, "(ζ, ζ, 0)": {"ζ = 0": [0, 0, 0, 66, 66, 66, 71, 71, 77, 139, 139, 139, 186, 186, 186, 195, 195, 219, 219, 255, 255, 255, 275, 275, 281, 281, 281, 284, 313, 313, 329, 329, 341, 341, 341, 372, 376, 408, 409, 409, 432, 453], "ζ = 1/2*": [36, 52, 55, 56, 59, 64, 97, 122, 139, 144, 153, 169, 184, 189, 205, 218, 222, 229, 238, 243, 252, 255, 269, 275, 278, 286, 297, 299, 301, 303, 315, 317, 333, 343, 343, 369, 369, 379, 393, 406, 413, 436], "ζ = 1": [51, 51, 53, 53, 64, 64, 119, 119, 162, 162, 180, 180, 188, 188, 191, 191, 217, 217, 257, 257, 257, 257, 265, 265, 280, 280, 295, 295, 311, 311, 312, 312, 353, 353, 361, 361, 371, 371, 385, 385, 405, 405]}, "(ζ, ζ, ζ)": {"ζ = 0": [0, 0, 0, 66, 66, 66, 71, 71, 77, 139, 139, 139, 186, 186, 186, 195, 195, 219, 219, 255, 255, 255, 275, 275, 281, 281, 281, 284, 313, 313, 329, 329, 341, 341, 341, 372, 376, 408, 409, 409, 432, 453], "ζ = 1/4*": [29, 29, 55, 60, 60, 68, 84, 84, 119, 134, 150, 150, 183, 183, 199, 207, 207, 228, 228, 252, 261, 261, 274, 274, 275, 286, 286, 290, 307, 307, 325, 325, 325, 340, 340, 369, 386, 392, 392, 407, 423, 454], "ζ = 1/2": [43, 43, 52, 52, 58, 71, 98, 98, 131, 163, 163, 174, 174, 199, 203, 212, 225, 225, 241, 241, 262, 262, 267, 268, 268, 299, 301, 301, 301, 301, 317, 317, 322, 338, 338, 362, 372, 372, 393, 404, 414, 454]}}, "density_of_states": {"bin_width_cm-1": 25, "percent_of_modes": [0, 4, 11, 1, 3, 4, 6, 5, 8, 6, 10, 10, 9, 7, 5, 5, 6, 1, 0]}, "mean_frequency_cm-1": 240, "mean_frequency_by_element_cm-1": {"Hg": 68, "Al": 272, "S": 268}, "debye_temperature_of_the_mean_frequency_K": 461, "widest_gap_cm-1": 0, "zero_point_energy_meV_per_atom": 44.7, "vibrational_free_energy_meV_per_atom": {"50 K": 44, "100 K": 41, "200 K": 27, "298 K": 4, "600 K": -108, "1000 K": -315}, "vibrational_entropy_J_per_K_mol_atoms": {"50 K": 2.9, "100 K": 8.1, "200 K": 18.7, "298 K": 26.9, "600 K": 43.2, "1000 K": 55.7}, "isochoric_heat_capacity_J_per_K_mol_atoms": {"50 K": 4.6, "100 K": 11.1, "200 K": 19.1, "298 K": 21.9, "600 K": 24.1, "1000 K": 24.6}, "isochoric_specific_heat_at_298_K_J_per_g_K": 0.401, "mean_on_site_force_constant_N_per_m": {"Hg": 87, "Al": 132, "S": 150}, "rms_displacement_along_one_axis_at_298_K_Å": {"Hg": 0.113, "Al": 0.093, "S": 0.086}, "rms_displacement_along_one_axis_at_0_K_Å": {"Hg": 0.039, "Al": 0.053, "S": 0.049}}, "ground_state": {"method": "r²SCAN", "program": "dft", "energy_above_hull_meV_per_atom": 19, "magnetic_order": "none"}, "notes_on_the_results": {"notes": ["The zone's boundary is listed only where a wave doubles the cell. The softest mode there has 79% of its kinetic energy on Hg and 14% on S, and moves the atoms mostly across the wavevector. Hg moves furthest.", "The spectrum has no gap wider than 6 cm⁻¹.", "The remaining notes are on the crystal's structure and ground state.", "The crystal lies 19 meV per atom above another structure of this formula, a measured one (COD 1537365) in space group I-4."]}, "run_times": {"this_property": ["r²SCAN single point (14 atoms, 128 k-points): 8 s on 4 vCPUs (AMD EPYC).", "r²SCAN single point, 14 runs: from 7 s (14 atoms, 128 k-points) to 24 s (28 atoms, 64 k-points) on 16 vCPUs (AMD EPYC), summing to 4.0 min.", "r²SCAN DFPT permittivity and Born charges with their ground state (14 atoms, 4×4×4 k-mesh, further k-points of its own for the field's response): 14 s on 16 vCPUs (AMD EPYC).", "phonopy, phonon spectrum and thermal properties from given force constants (14 atoms): 3 s on 4 vCPUs (AMD EPYC).", "phonopy, phonon density of states from given force constants (14 atoms): 2 s on 4 vCPUs (AMD EPYC).", "phonopy, phonon dispersion from given force constants (14 atoms): 2 s on 4 vCPUs (AMD EPYC).", "Together these used 69 vCPU-minutes."]}}